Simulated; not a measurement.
{"what": "The least recoil energy that knocks Cu off a surface, as in sputtering and in the ion step of plasma atomic layer etching", "surface": "bare Cu(100), then modified (added Cl: 1 in the cell, or 1.0 per nm²)", "kick": "It's given to the Cu atom, along the outward normal.", "series": "Other records change the material, its ending, the modifier, its coverage, the kicked atoms or the angle.", "method": "Born–Oppenheimer molecular dynamics in plane-wave PAW DFT, with r²SCAN in VASP, a cutoff of 400 eV and no dipole correction. It has a shifted 2×2 mesh, Gaussian smearing of 0.2 eV, whose free energy it follows, and the PAW files Cl and Cu.", "search": "The kicked atoms are given one common velocity, and the rest start still, at 0 K. Velocity Verlet moves them on VASP's forces, with no thermostat and a time step that keeps each move under about 0.1 Å. As bonds stretch, the electrons are solved again from spin-polarised starts, and a lower state is taken. A trial near the threshold then goes back to about where that state became the lower. The energy that it still gains is added to the outward motion of the kicked atoms and their ligands. A trial ends once the leading atom has turned back, or has come clear, with whatever it carries, by 2.5 Å more than the covalent radii's sum and at least 4 Å, or by 0.8 Å less once it's over the whole slab and pulled by under 0.2 eV/Å. One that does neither in 1.6 ps or 700 steps, or that nears the slab's next image, counts as not leaving. One that is clear counts as leaving if it has energy to spare. That is its kinetic energy along the normal, less the binding that remains and the numerical drift of the total energy, of which a hot molecule, or one with atoms that weren't kicked, is charged only its rise's share. The binding comes from the slab and the fragment calculated apart, each neutral and as it stands. Kicks are tried until one that takes it off and one that doesn't lie within 6%. That assumes that a stronger kick never does less, which can fail where the atom runs into others or can take them with it. Where that seemed likely, a weaker kick was tried too.", "limits": "This is one site and one direction, and counts only the first flight. What leaves is taken to be neutral, and the electrons stay in their lowest state that was found. Their total spin is free to change, which a real flight may be too quick for, and would then cost more. There are no vibrations, which would spread the threshold, and no spin–orbit coupling, which would lower it for a heavy open-shell atom. It isn't the ion energy at which sputtering begins, since an ion passes on only part of its energy, and that has to be turned outwards.", "check_against_measurements": "Three thresholds in r²SCAN were checked against electron-beam damage. A threshold's largest part is the energy to free an atom, which was checked by 24 elements' cohesive energies, without zero-point or spin–orbit terms. In r²SCAN those are a mean of 0.36 eV (6%) off, and the differences between elements 0.51 eV (25%), of which 94% have the right sign. The three thresholds meet the marks that were set beforehand, but those differences miss theirs, of 20%, so a comparison between elemental solids is rough. Cu's own cohesive energy is 3.86 eV, 10.7% over the measured one (Kittel, 2005). Its bonds to other elements weren't checked.", "slab": "Cu₈₀Cl, over 101 Å². The slab was cut from the bulk crystal, with 5 atomic layers. The lowest 2 are held at the bulk's places. The modified layer is the lowest, in r²SCAN+rVV10 in our DFT code, of those that learned potentials proposed after 6,575 trial structures. A plasma leaves a layer that is less ordered, and often thicker. Its lattice is r²SCAN+rVV10's, from our DFT code. Its free atoms were relaxed in r²SCAN in VASP, to a largest force of 0.04 eV/Å.", "threshold_in_r²SCAN": {"eV": 5.2, "between_eV": [5.059, 5.337], "found": "as the middle of those two kicks, to within 2.7%", "the_Cu_leaves_just_above_it_as": "Cu", "ratio_to_the_frozen_removal_energy": 1.19}, "the_kicked_atoms": {"about": "In r²SCAN, before the kick. Bonds are judged by distance, up to 1.25 times the covalent radii's sum, but none is counted between a compound's cations, and only one for an H on a non-metal. Bader's charges scatter by about 0.1 e between like atoms.", "kicked_mass_Da": 63.5, "depth_of_the_Cu_under_the_highest_atom_Å": 1.67, "bonds_to_the_rest_Å": {"Cu–Cu": [2.47, 2.51, 2.51, 2.51, 2.51, 2.57, 2.57, 2.58], "Cu–Cl": [2.46]}, "in_the_way": "Going straight, a kicked Cu would pass 1.82 Å from Cl 80. They're 2.46 Å apart at rest, and their covalent radii sum to 2.34. So it probably has to squeeze past, and the threshold may not be a measure of its bonds alone.", "Bader_charges_e": {"the_kicked_Cu": 0.12, "mean_of_the_atoms_that_hold_it": {"Cl": -0.58, "Cu": 0.03}}}, "frozen_removal_energy": {"about": "The energy to take the kicked atoms far away with every atom frozen, theirs and the slab's, as single points on the r²SCAN structure. The slab and the free atoms are each neutral, and each the lowest that a few starting spins led to. The other methods start from r²SCAN's electronic states, and only rVV10 has long-range dispersion. Nothing relaxes, so it's more than a desorption energy.", "eV": {"r²SCAN": 4.38, "r²SCAN+rVV10": 4.66, "PBEsol": 4.67, "RPBE": 3.23}, "the_methods": "agree that it costs energy", "spread_eV": 1.44, "spread_%_of_r²SCAN's": 32.8, "moments_in_r²SCAN_μB": {"free Cu": 1, "the slab that is left": 0.03}}, "trials_in_r²SCAN": [{"kick_eV": 5.059, "outcome": "the Cu turned back", "after_fs": 322, "steps_calculated": 83, "highest_rise_Å": 3.82, "gained_by_changes_of_spin_state_eV": 0.01, "drift_of_the_total_energy_%_of_the_kick": -0.2}, {"kick_eV": 5.337, "outcome": "Cu leaves", "after_fs": 215, "steps_calculated": 60, "highest_rise_Å": 4.23, "kinetic_energy_along_the_normal_eV": 0.21, "binding_that_remains_eV": 0.14, "spare_eV": 0.07, "gained_by_changes_of_spin_state_eV": 0.01, "drift_of_the_total_energy_%_of_the_kick": 0.0}, {"kick_eV": 5.631, "outcome": "Cu leaves", "after_fs": 179, "steps_calculated": 53, "highest_rise_Å": 4.21, "kinetic_energy_along_the_normal_eV": 0.53, "binding_that_remains_eV": 0.15, "spare_eV": 0.37, "gained_by_changes_of_spin_state_eV": 0.02, "drift_of_the_total_energy_%_of_the_kick": 0.2}, {"kick_eV": 6.438, "outcome": "Cu leaves", "after_fs": 159, "steps_calculated": 55, "highest_rise_Å": 4.54, "kinetic_energy_along_the_normal_eV": 1.3, "binding_that_remains_eV": 0.09, "spare_eV": 1.21, "gained_by_changes_of_spin_state_eV": 0.03, "drift_of_the_total_energy_%_of_the_kick": 0.1}], "the_slowest_flight_that_left": {"about": "In r²SCAN, after the kick of 5.337 eV. The rise, the kinetic energy and the pull are along the normal, for the centre of mass of the kicked atoms with any ligands that hung on them, less any that have broken away. Their moment is that within the PAW spheres, which hold only part of it.", "columns": ["fs", "rise_Å", "kinetic_energy_eV", "the_cell's_potential_energy_eV", "pull_back_eV_per_Å", "moment_μB"], "rows": [[14.33, 0.57, 4.81, 0.52, 1.66, 0.0], [26.5, 1.01, 3.95, 1.23, 2.18, 0.0], [42.7, 1.53, 3.0, 1.74, 1.59, 0.0], [60.83, 2.04, 2.24, 2.56, 1.52, 0.0], [82.05, 2.55, 1.51, 3.47, 1.45, 0.0], [107.79, 3.03, 0.91, 4.13, 1.07, 0.18], [143.52, 3.54, 0.49, 4.46, 0.67, 0.24], [188.17, 4.01, 0.27, 4.45, 0.28, 0.28]], "hardest_pull_eV_per_Å": 2.2, "at_a_rise_of_Å": 0.92, "as_Cu_comes_clear": {"angle_from_the_normal_deg": 41, "kinetic_energy_of_its_sideways_motion_eV": 0.15, "kinetic_energy_of_the_slab_eV": 0.41, "largest_move_of_an_atom_of_the_slab_Å": 0.26}}, "least_energy_of_a_particle_that_could_give_the_kick": {"about": "By the kinematics of one elastic head-on collision, from the r²SCAN threshold. They hold only for one direct hit from behind the atom, as by an electron that has crossed a thin foil, and aren't thresholds for a plasma's ions.", "an_ion_eV": {"He": 23.3, "Ne": 7.1, "Ar": 5.48, "Kr": 5.3, "Xe": 5.91}, "an_electron_keV": 133.0}, "tests_of_the_method": {"The frozen removal energy in r²SCAN on a Γ-centred 3×3 mesh": {"eV": 4.3, "difference_eV": -0.08, "difference_%": -1.8}}, "structure": {"about": "In Å, with atoms counted from 0.", "cell": [[10.07, 0.0, 0.0], [0.0, 10.07, 0.0], [0.0, 0.0, 22.8]], "symbols": ["Cu", "Cu", "Cu", "Cu", "Cu", "Cu", "Cu", "Cu", "Cu", "Cu", "Cu", "Cu", "Cu", "Cu", "Cu", "Cu", "Cu", "Cu", "Cu", "Cu", "Cu", "Cu", "Cu", "Cu", "Cu", "Cu", "Cu", "Cu", "Cu", "Cu", "Cu", "Cu", "Cu", "Cu", "Cu", "Cu", "Cu", "Cu", "Cu", "Cu", "Cu", "Cu", "Cu", "Cu", "Cu", "Cu", "Cu", "Cu", "Cu", "Cu", "Cu", "Cu", "Cu", "Cu", "Cu", "Cu", "Cu", "Cu", "Cu", "Cu", "Cu", "Cu", "Cu", "Cu", "Cu", "Cu", "Cu", "Cu", "Cu", "Cu", "Cu", "Cu", "Cu", "Cu", "Cu", "Cu", "Cu", "Cu", "Cu", "Cu", "Cl"], "positions": [[1.259, 1.259, 2.0], [1.259, 3.776, 2.0], [1.259, 6.294, 2.0], [1.259, 8.811, 2.0], [3.776, 1.259, 2.0], [3.776, 3.776, 2.0], [3.776, 6.294, 2.0], [3.776, 8.811, 2.0], [6.294, 1.259, 2.0], [6.294, 3.776, 2.0], [6.294, 6.294, 2.0], [6.294, 8.811, 2.0], [8.811, 1.259, 2.0], [8.811, 3.776, 2.0], [8.811, 6.294, 2.0], [8.811, 8.811, 2.0], [2.518, 2.518, 3.78], [2.518, 5.035, 3.78], [2.518, 7.552, 3.78], [2.518, 0.0, 3.78], [5.035, 2.518, 3.78], [5.035, 5.035, 3.78], [5.035, 7.552, 3.78], [5.035, 0.0, 3.78], [7.552, 2.518, 3.78], [7.552, 5.035, 3.78], [7.552, 7.552, 3.78], [7.552, 0.0, 3.78], [0.0, 2.518, 3.78], [0.0, 5.035, 3.78], [0.0, 7.552, 3.78], [0.0, 0.0, 3.78], [3.782, 3.782, 5.59], [3.774, 6.296, 5.591], [3.774, 8.809, 5.591], [3.782, 1.253, 5.59], [6.296, 3.773, 5.591], [6.29, 6.29, 5.58], [6.29, 8.815, 5.58], [6.296, 1.261, 5.591], [8.809, 3.773, 5.591], [8.815, 6.29, 5.58], [8.815, 8.815, 5.58], [8.809, 1.261, 5.591], [1.253, 3.782, 5.59], [1.261, 6.296, 5.591], [1.261, 8.809, 5.591], [1.253, 1.253, 5.59], [5.046, 5.046, 7.418], [5.046, 7.552, 7.412], [5.046, -0.011, 7.419], [5.03, 2.517, 7.404], [7.553, 5.046, 7.411], [7.553, 7.552, 7.357], [7.552, -0.012, 7.412], [7.552, 2.517, 7.409], [-0.011, 5.046, 7.419], [-0.011, 7.552, 7.412], [-0.011, -0.011, 7.419], [0.005, 2.517, 7.404], [2.517, 5.03, 7.404], [2.518, 7.553, 7.41], [2.518, 0.005, 7.404], [2.517, 2.518, 7.402], [6.268, 6.267, 9.189], [6.268, 8.836, 9.189], [6.293, 1.271, 9.147], [6.293, 3.762, 9.146], [8.837, 6.268, 9.19], [8.837, 8.836, 9.189], [8.812, 1.271, 9.147], [8.812, 3.762, 9.146], [1.272, 6.293, 9.147], [1.272, 8.812, 9.147], [1.259, 1.26, 9.145], [1.259, 3.776, 9.145], [3.763, 6.293, 9.147], [3.763, 8.812, 9.147], [3.775, 1.259, 9.146], [3.776, 3.776, 9.145], [7.553, 7.55, 10.856]], "held_atoms": [0, 1, 2, 3, 4, 5, 6, 7, 8, 9, 10, 11, 12, 13, 14, 15, 16, 17, 18, 19, 20, 21, 22, 23, 24, 25, 26, 27, 28, 29, 30, 31], "kicked_atoms": [64], "direction_of_the_kick": [0, 0, 1], "moves_of_over_0.2_Å_by_the_end_of_the_trial_at_5.337_eV": {"Cu 64": [-0.98, -0.98, 4.23], "Cu 67": [-0.01, 0.23, 0.11], "Cu 69": [0.16, 0.17, 0.03], "Cu 76": [0.23, -0.01, 0.11]}}, "run_times": ["r²SCAN relaxation in VASP (81 atoms): 2,808 s on 32 vCPUs (AMD EPYC).", "single point in VASP (r²SCAN), 7 runs (80 to 81 atoms): 426 to 1,623 s each on 32 vCPUs (AMD EPYC, Intel Xeon).", "single points of a free atom or molecule in VASP, in several spin states (r²SCAN) (1 atoms): 79 s on 16 vCPUs (AMD EPYC).", "a leg of a r²SCAN trajectory in VASP, 13 runs (81 atoms): 2,333 to 5,853 s each on 32 vCPUs (AMD EPYC, Intel Xeon).", "single points in VASP (r²SCAN, r²SCAN+rVV10, PBEsol, RPBE), 2 runs (80 to 81 atoms): 599 to 834 s each on 32 vCPUs (AMD EPYC, Intel Xeon).", "single points of a free atom or molecule in VASP, in several spin states (r²SCAN, r²SCAN+rVV10, PBEsol, RPBE) (1 atoms): 105 s on 16 vCPUs (AMD EPYC).", "r²SCAN single point in VASP, with Bader's charges by critic2 (81 atoms): 404 s on 32 vCPUs (Intel Xeon)."]}